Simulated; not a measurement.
{"formula": "PtIr5S8", "space_group": "F-43m", "property": "Mössbauer parameters", "of": {"nucleus": "193Ir"}, "method": {"name": "r²SCAN", "program": "dft", "known_error": "These runs use's own PAW data, which differ from the ground state's."}, "notes": ["Spin–orbit coupling is left out, which can move the gradients at and beside Pt and Ir. In our tests it moved some heavy elements' by next to nothing, and Bi's in Bi₂Se₃ by over half."], "caution": "Some of these results are doubtful; see the notes after them.", "structure": {"cell": {"a": 9.858}, "sites": [["Pt", "4a", 0, 0, 0], ["Ir", "4c", 0.25, 0.25, 0.25], ["Ir", "16e", 0.626, 0.626, 0.626], ["S", "16e", 0.3838, 0.3838, 0.3838], ["S", "16e", 0.8643, 0.8643, 0.8643]], "relaxed_in": "r²SCAN", "starting_structure": "a guess, made by putting other elements into a known structure and scaling its cell"}, "values": {"sites": {"Ir1": {"isomer_shift_mm_per_s": -0.81, "quadrupole_splitting_mm_per_s": 0.03}, "Ir2": {"isomer_shift_mm_per_s": -0.4, "quadrupole_splitting_mm_per_s": -1.07, "Vzz_1e21_V_per_m2": -6.91, "asymmetry": 0.01, "Vzz_axis": "along ⟨111⟩"}}, "mean_isomer_shift_mm_per_s": -0.48}, "ground_state": {"method": "r²SCAN", "program": "dft", "energy_above_hull_meV_per_atom": 121, "magnetic_order": "none", "kind_of_order_is_decided_in_this_method": false}, "notes_on_the_results": {"notes": ["The parameters are for atoms at rest. Velocities are for the γ ray of 73 keV. The splitting has the sign of eQVzz, for the ground level's tabulated quadrupole moment Q of +751 mb (Stone, IAEA, INDC(NDS)-0833, 2021). A site's number counts its element's sites in the structure's order.", "At Ir1, a coarser mesh of k-points changes the quadrupole splitting by 0.01 mm/s.", "So its gradient, in 10²¹ V/m², isn't given as a value: Vzz = +0.198 along ⟨100⟩ and η = 0.", "By Löwdin's projections in the DFT code, Ir1's d orbitals hold 7.95 electrons, and dxy + dx²−y² − (dxz + dyz)/2 − dz² is −0.02, with z along the axis of Vzz; Ir2's d orbitals hold 7.86 electrons, and dxy + dx²−y² − (dxz + dyz)/2 − dz² is −0.09, with z along the axis of Vzz. These counts move charge from anions to cations, so they compare only between sites with like neighbours, and to about 0.03 electron. A positive imbalance makes Vzz more positive, but uneven p orbitals, which aren't counted, often outweigh it.", "The isomer shift is against Ir metal, from the density at the nucleus by a straight line that is fitted to the measured shifts of 7 sites. So few sites make the known error itself unsure, and five of them are complex ions, which we calculated in salts of our own choice.", "The structure's symmetry would allow no gradient at Ir1, but the calculated crystal lies slightly off that symmetry, by too little to be shown."]}, "run_times": {"this_property": ["r²SCAN single point with electric field gradients (14 atoms, 9×9×9 k-mesh): 28 s on 4 vCPUs (Intel Xeon).", "r²SCAN single point with electric field gradients on a coarser k-mesh as a check (14 atoms, 7×7×7 k-mesh): 35 s on 4 vCPUs (Intel Xeon).", "r²SCAN single point (14 atoms, 7×7×7 k-mesh): 42 s on 4 vCPUs (AMD EPYC).", "Together these used 7.0 vCPU-minutes."]}}